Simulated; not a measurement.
{"formula": "CrMoO3", "space_group": "R-3", "property": "infrared spectrum", "method": {"name": "r²SCAN+U (U = 1 eV on Cr and 2.7 eV on Mo), from the harmonic vibrations at Γ and the Born charges, with those charges from Berry phases, and with the electronic permittivity in HSE06", "program": "our DFT code", "known_error": "In our tests of r²SCAN on 200 measured infrared and Raman lines of 41 crystals, half of the frequencies were within 1.6% and nine in ten within 7%, soft ones worst, but no intensity was compared with a measurement; none of those tests was on a magnet."}, "notes": ["In our tests HSE06's electronic permittivity was 5% below the measured one in MnO, and 7 to 25% below PBEsol+U's in four oxides.", "By symmetry, the optical modes are 5Ag + 5Eg, seen in Raman spectra alone; and 4Au + 4Eu, seen in infrared spectra alone.", "Only a few kinds of bond are examined in naming a mode's motion, so it may also stretch others.", "The lines are at their harmonic, transverse frequencies. Stability away from Γ wasn't calculated. Intensities are areas, averaged over directions and for a mole of the formula as it's written. A relative one has the largest as 100, and is null where symmetry forbids the line. Brackets give the direction of the field that is absorbed. Only the main shares of the kinetic energy are given.", "The remaining notes are on the crystal's structure and ground state.", "In r²SCAN+U, our DFT code puts Mo₂O₃, of which our lists have no measured sample, 0.2 eV per Mo below a mixture of Mo and MoO₂, with the metal at its fitted energy. VASP, whose U acts on other orbitals, puts it 0.1 eV above. So the energy of a reaction in which trivalent Mo changes its valence is unsure by a few tenths of an eV per Mo, which can bear on the energy above the hull.", "The gap in r²SCAN+U may be too narrow, but a U on Mo or W can also open a gap in a crystal that is really a metal.", "r²SCAN+U can choose the wrong magnetic order, or give one to a crystal that really has none."], "caution": "The crystal's structure or ground state is in some doubt; see the notes after the results.", "structure": {"cell": {"a": 5.094, "c": 14.424}, "sites": [["Cr", "6c", 0, 0, 0.1552], ["Mo", "6c", 0, 0, 0.3468], ["O", "18f", 0.0118, 0.3138, 0.7553]], "relaxed_in": "r²SCAN+U (U = 1 eV on Cr and 2.7 eV on Mo)", "starting_structure": "a calculated one from the Open Quantum Materials Database"}, "values": {"infrared_active_lines": 8, "strongest_line_cm-1": 498, "its_intensity_km_per_mol": 1772, "total_intensity_km_per_mol": 3954, "highest_polar_longitudinal_frequency_cm-1": 696, "lines": [{"frequency_cm-1": 206, "symmetry": "Ag", "relative_intensity": null, "raman_active": true, "kinetic_energy": "Mo 92%"}, {"frequency_cm-1": 206, "symmetry": "Eg", "relative_intensity": null, "raman_active": true, "kinetic_energy": "Mo 86%"}, {"frequency_cm-1": 257, "symmetry": "Eu (⊥ c)", "relative_intensity": 0, "raman_active": false, "kinetic_energy": "Cr 51%, Mo 42%"}, {"frequency_cm-1": 270, "symmetry": "Ag", "relative_intensity": null, "raman_active": true, "kinetic_energy": "Cr 90%"}, {"frequency_cm-1": 332, "symmetry": "Eg", "relative_intensity": null, "raman_active": true, "kinetic_energy": "Cr 49%, O 49%"}, {"frequency_cm-1": 361, "symmetry": "Au (∥ c)", "relative_intensity": 2, "raman_active": false, "kinetic_energy": "Mo 45%, Cr 29%, O 26%"}, {"frequency_cm-1": 366, "symmetry": "Eg", "relative_intensity": null, "raman_active": true, "kinetic_energy": "O 48%, Cr 43%"}, {"frequency_cm-1": 397, "symmetry": "Au (∥ c)", "relative_intensity": 8, "raman_active": false, "kinetic_energy": "O 65%, Cr 33%"}, {"frequency_cm-1": 406, "symmetry": "Eu (⊥ c)", "relative_intensity": 1, "raman_active": false, "kinetic_energy": "O 94%"}, {"frequency_cm-1": 420, "symmetry": "Ag", "relative_intensity": null, "raman_active": true, "kinetic_energy": "O 96%"}, {"frequency_cm-1": 494, "symmetry": "Ag", "relative_intensity": null, "raman_active": true, "kinetic_energy": "O 91%", "motion": "stretches Cr–O and Mo–O"}, {"frequency_cm-1": 498, "symmetry": "Eu (⊥ c)", "relative_intensity": 100, "raman_active": false, "kinetic_energy": "O 81%", "motion": "stretches Mo–O and Cr–O"}, {"frequency_cm-1": 500, "symmetry": "Eg", "relative_intensity": null, "raman_active": true, "kinetic_energy": "O 98%", "motion": "stretches Mo–O and Cr–O"}, {"frequency_cm-1": 516, "symmetry": "Au (∥ c)", "relative_intensity": 70, "raman_active": false, "kinetic_energy": "O 85%", "motion": "stretches Cr–O and Mo–O"}, {"frequency_cm-1": 576, "symmetry": "Eg", "relative_intensity": null, "raman_active": true, "kinetic_energy": "O 95%", "motion": "stretches Mo–O and Cr–O"}, {"frequency_cm-1": 590, "symmetry": "Au (∥ c)", "relative_intensity": 4, "raman_active": false, "kinetic_energy": "O 99%", "motion": "stretches Cr–O and Mo–O"}, {"frequency_cm-1": 604, "symmetry": "Eu (⊥ c)", "relative_intensity": 38, "raman_active": false, "kinetic_energy": "O 93%", "motion": "stretches Cr–O and Mo–O"}, {"frequency_cm-1": 670, "symmetry": "Ag", "relative_intensity": null, "raman_active": true, "kinetic_energy": "O 100%", "motion": "stretches Mo–O and Cr–O"}]}, "ground_state": {"method": "r²SCAN+U", "program": "our DFT code", "energy_above_hull_meV_per_atom": 2, "magnetic_order": "antiferromagnetic"}, "notes_on_the_results": {"notes": ["The Born charges, as means over directions and each element's atoms, are 3.36 for Cr, 3.19 for Mo and −2.18 for O. A line's dipole needn't follow from the mean Born charges, since their principal values run from −3.06 to −1.04 for O.", "The remaining notes are on the crystal's structure and ground state.", "A U works against bonds between atoms of Mo or W, and favours moments in their place. In this crystal, atoms of Mo or W have moments, and their polyhedra share edges or faces. Not all such neighbours really bond. But if these do, their moments, their couplings and the gap may be false, and a form with shorter bonds may be more stable. An oxide may also seem much more stable than it is: of 36 with such moments, the U lowered the energy above the hull in 28, and by over 100 meV per atom in 11."]}, "run_times": {"this_property": ["Our DFT code, r²SCAN+U finite-difference Γ-point phonons with their ground state (10 atoms, 162 k-points, spin-polarised): 2.1 min on 16 vCPUs (AMD EPYC).", "Our DFT code, r²SCAN+U single point with Berry-phase polarisation (10 atoms, 6×6×6 k-mesh, spin-polarised): 15 s on 4 vCPUs (AMD EPYC).", "Our DFT code, r²SCAN+U single point with Berry-phase polarisation, 10 runs (10 atoms, 6×6×6 k-mesh, spin-polarised): 13 to 16 s each on 16 vCPUs (AMD EPYC), summing to 2.4 min.", "Our DFT code, HSE06 single point (10 atoms, 50 k-points, spin-polarised): 20 s on 16 vCPUs (AMD EPYC).", "Our DFT code, HSE06 DFPT permittivity and Born charges with their ground state (10 atoms, 50 k-points, further k-points of its own for the field's response, spin-polarised): 2.1 min on 16 vCPUs (AMD EPYC).", "Together these used 1.9 vCPU-hours."]}}